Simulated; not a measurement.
{"formula": "SrEu2NpO6", "space_group": "C2/m", "property": "magnetic ground state among collinear orders", "method": {"name": "r²SCAN+U (U = 1 eV on Np)", "program": "dft", "known_error": "Our tests don't give its error for the magnetic order of a compound of Np or Pu, and it can choose the wrong order, or give one to a crystal that really has none. Its competing phases and elements may have used any of our builds. Put on one zero, their energies agreed within 0.13 meV per atom in nine of ten, but about one magnetic run in fifty ended in another state."}, "notes": ["The moments are spins alone, and a site's is that within a sphere whose radius is about 0.4 of its atom's shortest bond.", "A label such as O1 counts that element's sites, in the structure's order.", "The values with spin–orbit coupling rest on a further run, with no atom moved and the spins started along c. All the others leave it out. A small change in an actinide's spin doesn't show that the coupling matters little.", "One compound that might be among its lowest competing phases, Eu₄Np₃O₁₂ (structure by analogy, space group P1, with 19 atoms in its primitive cell), went uncalculated, so the energy above the hull may be too low.", "r²SCAN can make the volume of a compound of divalent Eu 5% too small. It also binds trivalent Eu too weakly, by about 0.6 eV for each Eu atom beyond its usual error, in our test against measurement.", "The moments on neptunium are the spins alone, without the orbital moment, which opposes the spin and is usually as large or larger. The real moments on neptunium, and their order, may be quite different, or they may vanish."], "caution": "Some of these results are doubtful; see the notes after them.", "structure": {"cell": {"a": 10.676, "b": 6.049, "c": 5.984, "beta": 123.19}, "sites": [["Sr", "2a", 0, 0, 0], ["Eu", "4i", 0.2499, 0, 0.7067], ["Np", "2d", 0, 0.5, 0.5], ["O", "4i", 0.2849, 0, 0.1336], ["O", "8j", 0.0905, 0.2607, 0.3589]], "relaxed_in": "r²SCAN+U (U = 1 eV on Np)", "starting_structure": "a calculated one from the Open Quantum Materials Database"}, "values": {"magnetic_order": "antiferromagnetic", "kind_of_order_is_decided_in_this_method": true, "net_moment_μB_per_formula_unit": 0.0, "site_moments_μB": {"Eu": [6.34, -6.34], "Np": [1.84, -1.84], "O1": [0.08, -0.08], "O2": [0.04, -0.04]}, "with_spin_orbit": {"sizes_of_spin_moments_μB": {"Eu": 6.3, "Np": 1.72}}, "without_it_on_the_same_k_points": {"sizes_of_spin_moments_μB": {"Eu": 6.34, "Np": 1.84}}, "list_of_orders": [{"order": "parallel spins", "energy_meV_per_magnetic_atom": 0}, {"order": "the ground state's order (spins opposed in none of the Np–Np pairs at 5.95 Å, all at 6.06 Å, half at 6.09 Å, half of the Eu–Eu pairs at 3.95 Å and none of the Eu–Np pairs at 3.49 Å)", "energy_meV_per_magnetic_atom": 2.4}, {"order": "spins opposed in none of the Np–Np pairs at 5.95 Å, none at 6.06 Å, all at 6.09 Å, all of the Eu–Eu pairs at 3.95 Å and none of the Eu–Np pairs at 3.49 Å", "energy_meV_per_magnetic_atom": 5.1}, {"order": "spins opposed in all of the Np–Np pairs at 5.95 Å, all at 6.06 Å, half at 6.09 Å, half of the Eu–Eu pairs at 3.95 Å and none of the Eu–Np pairs at 3.49 Å", "energy_meV_per_magnetic_atom": 8.8}, {"order": "Eu opposed to Np (spins opposed in none of the Np–Np pairs at 5.95 Å, none at 6.06 Å, none at 6.09 Å, none of the Eu–Eu pairs at 3.95 Å and all of the Eu–Np pairs at 3.49 Å)", "energy_meV_per_magnetic_atom": 21}]}, "ground_state": {"method": "r²SCAN+U", "program": "dft", "energy_above_hull_meV_per_atom": 96}, "notes_on_the_results": {"notes": ["By their coarse meshes of k-points, the list's energies can be several meV off.", "Its Eu has a moment of about 6 μB, which marks it as trivalent, or nearly so. The real trivalent ion has no moment in its ground state, since its orbital moment, which is left out here, cancels its spin. r²SCAN+U also puts its one empty majority-spin 4f level at or just above the Fermi level, which closes any real gap or makes it far too narrow.", "Np spins are parallel out to 5.98 Å, and opposed in all of the Np–Np pairs at 6.05 Å and in half at 6.14 Å. Eu spins are opposed in half of the Eu–Eu pairs at 3.91 Å and in all at 4.49 Å. The spins form (110) layers 1.2 to 2.5 Å apart, three up and three down.", "This is the lowest state found from 14 collinear starts. The list's distances and energies, per Eu or Np atom, are from rougher runs with fewer k-points, on the structure relaxed from parallel spins. With the two compared states relaxed and with the full k-points, this state lies 23 meV per Eu or Np atom below parallel spins. The list leaves out further states, from +10.1 up.", "In its magnetic order, a distortion shifts atoms by up to 0.02 Å, which is averaged out in the structure that is given. Before that averaging, Eu has 5 O at 2.37 to 2.44 Å.", "The electrons with a U may settle in several states, and this is the lowest that a search found in this cell.", "r²SCAN puts europium's filled 4f states too high, which often closes a gap. In that functional the crystal's electrons nearly fill whole bands, so the real one may well be a semiconductor."]}}